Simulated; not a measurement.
{"formula": "Ba5Si8O21", "space_group": "C2/c", "property": "vacancy", "of": {"defect": "Ba vacancy", "site": ["Ba", "8f", 0.1119, 0.4835, 0.4445], "charge": 0}, "method": {"name": "r²SCAN supercell, relaxed in a fixed cell", "program": "dft", "known_error": "In 25 pure metals the vacancy's energy was 0.3 eV from the measured one on average and up to 1.1 eV off, and five vacancies other than O's in compounds with a gap were 0.2 to 1.1 eV too low; no alloy or metallic compound was checked, and of magnetic compounds only two oxides, whose O vacancies were 0.3 and 0.9 eV too high."}, "notes": ["Those differ slightly, which adds to the error of any difference between the runs, and can by itself fail a check.", "It is in a supercell of 136 atoms that repeats every 9.4 Å.", "In the compound the chemical potential of Ba is at most its element's, and wherever it is lower, the vacancy costs less by as much.", "Only the neutral defect was calculated, though in a crystal with a gap a charged one may cost less.", "An element's sites are numbered in the order in which the structure lists them.", "The remaining notes are on the crystal's structure and ground state.", "The gap in r²SCAN is typically 20 to 30% too narrow, by our tests."], "caution": "Some of these results are doubtful; see the notes after them.", "structure": {"cell": {"a": 32.902, "b": 4.706, "c": 13.919, "beta": 98.02}, "sites": [["Ba", "4a", 0, 0, 0], ["Ba", "8f", 0.1119, 0.4835, 0.4445], ["Ba", "8f", 0.2181, 0.02, 0.8836], ["Si", "8f", 0.0494, 0.0774, 0.777], ["Si", "8f", 0.0714, 0.4271, 0.1608], ["Si", "8f", 0.1651, 0.4393, 0.209], ["Si", "8f", 0.193, 0.0592, 0.6012], ["O", "4e", 0, 0.9452, 0.25], ["O", "8f", 0.0435, 0.5032, 0.0624], ["O", "8f", 0.0627, 0.4083, 0.7598], ["O", "8f", 0.0649, 0.0086, 0.3859], ["O", "8f", 0.0676, 0.0921, 0.1896], ["O", "8f", 0.1194, 0.4802, 0.1466], ["O", "8f", 0.1599, -0.0234, 0.0062], ["O", "8f", 0.1677, 0.5139, 0.3204], ["O", "8f", 0.18, 0.1109, 0.1971], ["O", "8f", 0.1957, 0.3882, 0.6458], ["O", "8f", 0.2388, -0.0089, 0.581]], "relaxed_in": "r²SCAN", "starting_structure": "a measured one from the Crystallography Open Database"}, "values": {"formation_energy_with_its_atom_put_in_its_element_eV": 11.15, "the_same_with_no_atom_moved_eV": 12.46, "element_as": "bcc Ba (space group Im-3m)", "change_of_net_moment_muB": 2.0}, "ground_state": {"method": "r²SCAN", "program": "dft", "energy_above_hull_meV_per_atom": 4, "magnetic_order": "none"}, "notes_on_the_results": {"notes": ["Of the sites that DFT relaxed, the cheapest is Ba2.", "Relaxing moves the nearest atoms: 8 O by between 0.03 Å inwards and 0.48 Å outwards. The distances that shorten by 0.4 Å or more, to under 3.6 Å, are 2 Ba–O from 3.49 to 2.90 Å, 2 Ba–O from 3.49 to 3.05 Å, 1 Ba–O from 3.72 to 3.30 Å, 1 O–O from 3.77 to 3.35 Å and 1 O–O from 4.10 to 3.59 Å.", "The crystal's gap in r²SCAN is 5.22 eV, and the vacancy leaves 1.0 empty states in it, about 0.3 eV above the valence band, and 1.0 holes in the valence band or near it.", "Many real oxides, nitrides and halides trap a hole on one or two anions beside a cation's vacancy, and a functional without exact exchange tends to spread it. So such a vacancy's empty levels may lie much deeper in the gap, and nothing here shows that it is a shallow acceptor.", "The vacancy is set against the supercell relaxed without it, which lies 0.09 eV under the undistorted crystal. A learned potential (PET-OMat) finds the crystal itself ready to distort, as DFT does, so DFT started from the undistorted crystal. There was no general search for other minima, and one may be lower. 12 further starting structures for DFT had a new bond between two of the vacancy's anions. Those gave no clearly lower form. Also relaxed: Ba3 from a starting structure with bonded anions, at the same energy (its largest move is O's 0.48 Å and its shortest new contact is Ba–O at 3.01 Å); Ba3 from the undistorted crystal, 0.05 eV higher (its largest move is O's 0.42 Å and its shortest new contact is Ba–O at 2.99 Å); Ba1 from the undistorted crystal, 0.10 eV higher (its largest move is O's 0.52 Å); Ba3 from a starting structure with bonded anions, 1.22 eV higher; Ba2 from a starting structure with bonded anions, 1.29 eV higher; Ba1 from a starting structure with bonded anions, 2.74 eV higher."]}, "run_times": {"this_property": ["The learned potential PET-OMat, relaxations of a supercell with a vacancy (135 atoms, 3 defect positions): 6.6 min on 16 vCPUs (AMD EPYC).", "r²SCAN relaxation in a fixed cell, 28 runs (4 k-points): from 68 s (136 atoms, 6 steps) to 7.2 min (135 atoms, spin-polarised, 24 steps) on 16 vCPUs (AMD EPYC), summing to 86 min.", "r²SCAN single point, 51 runs: from 9 s (68 atoms, 8 k-points) to 4.3 min (135 atoms, 12 k-points, spin-polarised) on 16 vCPUs (AMD EPYC), summing to 87 min.", "r²SCAN single point, 4 runs (135 atoms, 4 k-points, spin-polarised): 8.2 to 11 min each on 16 vCPUs (AMD EPYC), summing to 37 min.", "Together these used 58 vCPU-hours.", "Its runs, timed or not, include those on the perfect crystal, but not any shared ones behind its element's energy."]}}